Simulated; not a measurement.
{"formula": "Rb3Sr2UO6", "space_group": "C2/m", "property": "lattice thermal conductivity", "of": {"temperature_K": 600}, "method": {"name": "the phonons' Boltzmann equation with three-phonon, four-phonon and isotope scattering but none by spins, and wave-like tunnelling between branches, on forces from r²SCAN+U", "program": "The DFT code, phono3py 4.13 and FourPhonon 1.3, with our own scripts for the force constants"}, "notes": ["The crystal is taken as perfectly ordered, and any mixing of its elements on one kind of site, as in a solid solution, would usually lower the conductivity, and greatly if their masses differ widely.", "The conductivity is a mean over directions, for the perfect lattice as it is at 0 K, whether or not that survives to this temperature.", "The force constants were fitted to the forces in 118 randomly displaced supercells, with Born charges found by perturbation theory with PBEsol+U, on the crystal as relaxed in that, with a U of 4 eV on uranium.", "The forces are those of the ferromagnetic state that was calculated, at 0 K. Heat that the spins carry is left out, and so is their scattering of phonons. That scattering would lower the lattice's part, above all where the spins are disordered. In our test at 300 K, MnF₂, MnO and MnTe, and NiO and Fe₂O₃ with a U, came out at 0.7 to 1.4 times their measured conductivities, but Cr₂O₃ at 3.4 times.", "The strongest bonds set the cubic forces' share, which says little of a loosely held atom.", "The carriers' medians are weighted by the heat that each mode carries, and that of the free path needn't be the product of the other two. These medians follow whichever modes still carry the heat, so more scattering can raise them.", "Branches are counted from the lowest at each wavevector.", "The phonons' mesh has 810 wavevectors, and a listed mode's share of the heat is that of all its equivalent wavevectors together. The modes nearest Γ also stand for the longer waves that the mesh misses, so their shares, and those of the lowest frequencies, depend on the mesh. The four-phonon rates are sampled at random, so the lifetime and share of a mode that is scattered mostly that way can be far off.", "Tunnelling between branches is in the conductivity, and is left out of the shares of the heat and of the medians.", "An element's sites are numbered in the order in which the structure lists them.", "The heat capacity and the diffusivity too are the vibrations' alone.", "Wavevectors q are in the reciprocal axes of the conventional cell.", "The vibrations are calculated without spin–orbit coupling, which can shift them with such heavy atoms.", "The remaining notes are on the crystal's structure and ground state.", "The ground state's moments on uranium are the spins alone, without the orbital moments that spin–orbit coupling brings. The real moments on uranium, and their order, may be quite different, or they may vanish.", "In our tests on UO₂, CeO₂ and CeF₃, the gap in r²SCAN+U was about 1 to 3 eV too narrow (against the measured gaps in Chen and Kaltsoyannis, J. Phys. Chem. C 126, 11426, 2022; Lukens et al., Chemical Science, 2023; and Itoh et al., Journal of Luminescence, 2009).", "With spin–orbit coupling a gap in r²SCAN+U is usually too narrow, so it needn't be nearer the real one than the gap without.", "r²SCAN+U can choose the wrong magnetic order, or give one to a crystal that really has none."], "caution": "Some of these results are doubtful; see the notes after them.", "structure": {"cell": {"a": 6.329, "b": 10.949, "c": 6.827, "beta": 107.98}, "sites": [["Rb", "2a", 0, 0, 0], ["Rb", "4g", 0, 0.3303, 0], ["Sr", "4h", 0, 0.1665, 0.5], ["U", "2d", 0, 0.5, 0.5], ["O", "4i", 0.2712, 0, 0.6842], ["O", "8j", 0.2065, 0.3546, 0.6827]], "relaxed_in": "r²SCAN+U (U = 1 eV on uranium)", "starting_structure": "a calculated one from the Alexandria database"}, "values": {"conductivity_W_per_m_K": 1.6, "conductivity_by_axis_W_per_m_K": {"a": 1.9, "b": 1.7, "c": 1.4}, "principal_conductivities_W_per_m_K": [1.3, 1.7, 1.9], "isotopically_pure_conductivity_W_per_m_K": 1.6, "conductivity_in_100_nm_grains_W_per_m_K": 1.4, "conductivity_by_axis_within_one_100_nm_grain_W_per_m_K": {"a": 1.6, "b": 1.5, "c": 1.2}, "frequency_below_which_heat_is_carried_in_100_nm_grains_cm-1": {"50%": 66, "90%": 395}, "percent_of_heat_by_the_lowest_three_branches_in_100_nm_grains": 49, "lattice_thermal_diffusivity_mm2_per_s": 0.76, "isochoric_heat_capacity_MJ_per_m3_K": 2.14, "heat_carriers": {"median_free_path_nm": 6.7, "median_speed_km_per_s": 2.3, "median_lifetime_ps": 3.5, "percent_of_heat_capacity_that_carries_half_the_heat": 1.4}, "frequency_below_which_heat_is_carried_cm-1": {"50%": 54, "90%": 383}, "percent_of_heat_by_frequency_cm-1": {"0 to 50": 48, "50 to 100": 24, "100 to 150": 9, "150 to 200": 3, "200 to 250": 0, "250 to 300": 1, "300 to 350": 2, "350 to 400": 5, "400 to 450": 4, "over 450": 3}, "percent_of_heat_by_branch": {"1": 15, "2": 24, "3": 18, "4": 4, "5": 3, "6": 2, "7 to 36": 33}, "modes_that_carry_the_most_heat": [{"branch": 3, "at": "q = (1/9, 0, 0)", "equivalent_wavevectors": 2, "frequency_cm-1": 29, "speed_km_per_s": 4.5, "lifetime_ps": 26, "percent_of_heat": 3.5}, {"branch": 3, "at": "q = (0, 1/5, 0)", "equivalent_wavevectors": 2, "frequency_cm-1": 29, "speed_km_per_s": 4.6, "lifetime_ps": 20, "percent_of_heat": 2.8}, {"branch": 2, "at": "q = (0, 1/5, 1/9)", "equivalent_wavevectors": 4, "frequency_cm-1": 23, "speed_km_per_s": 2.8, "lifetime_ps": 26, "percent_of_heat": 2.2}, {"branch": 1, "at": "q = (1/9, 0, −1/9)", "equivalent_wavevectors": 2, "frequency_cm-1": 18, "speed_km_per_s": 2.6, "lifetime_ps": 46, "percent_of_heat": 2.0}, {"branch": 3, "at": "q = (0, 0, 1/9)", "equivalent_wavevectors": 2, "frequency_cm-1": 25, "speed_km_per_s": 4.4, "lifetime_ps": 16, "percent_of_heat": 1.9}, {"branch": 2, "at": "q = (1/9, 1/5, 0)", "equivalent_wavevectors": 4, "frequency_cm-1": 23, "speed_km_per_s": 2.6, "lifetime_ps": 23, "percent_of_heat": 1.8}, {"branch": 2, "at": "q = (1/9, 0, −1/9)", "equivalent_wavevectors": 2, "frequency_cm-1": 19, "speed_km_per_s": 2.9, "lifetime_ps": 33, "percent_of_heat": 1.7}, {"branch": 2, "at": "q = (0, 1/5, 0)", "equivalent_wavevectors": 2, "frequency_cm-1": 17, "speed_km_per_s": 2.7, "lifetime_ps": 32, "percent_of_heat": 1.6}], "heat_capacity_weighted_anharmonic_linewidth_percent_of_frequency": 5.4, "cubic_forces_at_classical_thermal_displacements_percent_of_harmonic": 26, "four_phonon_percent_of_heat_carrying_phonons_scattering": 18, "tunnelling_percent_of_conductivity": 20}, "ground_state": {"method": "r²SCAN+U", "program": "dft", "energy_above_hull_meV_per_atom": 0, "magnetic_order": "ferromagnetic", "kind_of_order_is_decided_in_this_method": false}, "notes_on_the_results": {"notes": ["The direction of the lowest principal value lies along the normal to a and b.", "The conductivity would be 22% higher without four-phonon scattering, and unchanged in the relaxation-time approximation.", "Our own correction for the longest sound waves, which phono3py's mesh samples poorly, gives 9% of the conductivity.", "The grains' walls are taken to scatter every phonon. The conductivity in grains includes 0.33 W/(m K) of tunnelling, which was calculated again with the walls' scattering added to the modes' widths. The values by axis within one grain include tunnelling.", "Tunnelling isn't calculated again for the mean values without four-phonon scattering and with one isotope of each element, but is held at 0.33 W/(m K).", "By the fitted force constants, the lowest optical mode at Γ is 53 cm⁻¹, with 76% of its kinetic energy on Rb (59% on Rb1 and 17% on Rb2) and 13% on U; and the lowest mode of the waves that double the cell, at q = (0, 0, 1/2), is 41 cm⁻¹, moving the atoms mostly along b, with 46% of its kinetic energy on U, 34% on Sr and 15% on O (10% on O2). A mode can be low because its atoms are heavy, so these shares needn't show which atom is held most loosely.", "At 600 K its phonons are strongly damped. Heat then also shifts their frequencies, which is left out, and can change the value by a third or more.", "A separate calculation of its harmonic spectrum, by frozen waves, found no imaginary mode at its own wavevectors.", "The remaining notes are on the crystal's structure and ground state.", "The magnetic order is undecided, since the lowest states are too close to rank with confidence.", "The gap depends on the order: in r²SCAN+U and on the same k-points, another state, with opposed spins and no net moment, has a gap that is 0.07 eV wider."], "on_the_method": {"known_error": "In our test of r²SCAN near 300 K on 7 crystals with such strongly damped phonons, it was typically a factor of 1.4 from the measured value, and mostly too low. None of those was a metal or a magnet, or held hydrogen."}}, "run_times": {"this_property": ["Drawing of randomly displaced supercells: 1 s on 4 vCPUs (AMD EPYC).", "r²SCAN+U single point, 100 runs (spin-polarised): from 20 s (36 atoms, 9 k-points) to 3.7 min (60 atoms, 2×2×2 k-mesh) on 16 vCPUs, summing to 2.2 h.", "r²SCAN+U single point, 22 runs (36 atoms, 4 k-points, spin-polarised): 1.9 to 3.5 min each on 4 vCPUs (Intel Xeon), summing to 56 min.", "PBEsol+U single point, 5 runs (12 atoms, spin-polarised): from 13 s (3×3×3 k-mesh, light settings) to 83 s (180 k-points) on 4 vCPUs (Intel Xeon), summing to 2.8 min.", "PBEsol+U search for the lowest filling of the orbitals, 2 runs (12 atoms, 18 k-points, spin-polarised, light settings): 11 to 91 s each on 4 vCPUs (Intel Xeon).", "PBEsol+U relaxation (12 atoms, 45 k-points, spin-polarised, 6 steps): 36 s on 16 vCPUs (Intel Xeon).", "PBEsol+U single point with band energies, 2 runs (12 atoms, 180 k-points, spin-polarised): 9 s (bands at 97 k-points) and 19 s (bands at 28 k-points) on 16 vCPUs.", "PBEsol+U DFPT permittivity and Born charges with their ground state (12 atoms, 45 k-points, 144-point k-mesh for the field's response in a reduced basis, 320-point k-mesh for the sum of the electric susceptibility, spin-polarised): 3.6 min on 16 vCPUs (Intel Xeon).", "phono3py and FourPhonon, phonon Boltzmann transport with three-phonon scattering and randomly sampled four-phonon processes, after a fit of force constants to given forces (12 atoms, 810 three-phonon q-points): 6.7 min on 16 vCPUs (AMD EPYC).", "Together these used 43 vCPU-hours."]}}